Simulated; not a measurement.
{"formula": "KMo5O13", "space_group": "P2_1", "property": "band gap and magnetic moments under pressure", "method": {"name": "r²SCAN+U (U = 2.7 eV on Mo), from cells of slightly less and more volume with the shape and atoms relaxed, at 0 K", "program": "dft", "known_error": "In our tests of r²SCAN on nine mostly stiff crystals without moments, the gap's dE/d ln V was on average 1.0 eV from the measured one and its dE/dP 7 meV per GPa, though a soft crystal's error per GPa can be many times that, and those tests say nothing of a magnet's slopes."}, "notes": ["The remaining notes are on the crystal's structure and ground state.", "The gap in r²SCAN+U may be too narrow, but a U on Mo or W can also open a gap in a crystal that is really a metal.", "r²SCAN+U can choose the wrong magnetic order, or give one to a crystal that really has none.", "With a U, an order of the d orbitals can distort a crystal far more than it really does."], "caution": "Some of these results are doubtful; see the notes after them.", "structure": {"cell": {"a": 5.576, "b": 16.884, "c": 5.611, "beta": 107.46}, "sites": [["K", "2a", 0.1301, 0, 0.3578], ["Mo", "2a", 0.014, 0.7497, 0.4846], ["Mo", "2a", 0.2262, 0.3818, 0.2715], ["Mo", "2a", 0.2422, 0.6055, 0.2632], ["Mo", "2a", 0.3752, 0.18, 0.1215], ["Mo", "2a", 0.3959, 0.8216, 0.1076], ["O", "2a", 0.0001, 0.3588, 0.4915], ["O", "2a", 0.0179, 0.6407, 0.4837], ["O", "2a", 0.0694, 0.1189, 0.9936], ["O", "2a", 0.0701, 0.878, 0.9923], ["O", "2a", 0.2036, 0.5, 0.2923], ["O", "2a", 0.2159, 0.2596, 0.2846], ["O", "2a", 0.2346, 0.741, 0.2643], ["O", "2a", 0.2991, 0.2514, 0.8105], ["O", "2a", 0.3159, 0.7499, 0.7991], ["O", "2a", 0.4298, 0.6105, 0.0523], ["O", "2a", 0.4481, 0.3885, 0.0577], ["O", "2a", 0.4889, 0.3781, 0.5715], ["O", "2a", 0.4967, 0.6184, 0.5549]], "relaxed_in": "r²SCAN+U (U = 2.7 eV on Mo)", "starting_structure": "a measured one from the Crystallography Open Database"}, "values": {"gap_slope_with_pressure_meV_per_GPa": null, "gap_slope_with_log_volume_eV": null, "log_moment_slope_with_log_volume": 0.16, "hydrostatic_bulk_modulus_GPa": 117}, "ground_state": {"method": "r²SCAN+U", "program": "dft", "energy_above_hull_meV_per_atom": 49, "band_gap_eV": 0.36, "magnetic_order": "ferromagnetic"}, "notes_on_the_results": {"notes": ["With 1% less and more volume (steps of 0.01 in ln V), and the shape and atoms relaxed, in the same magnetic order, the pressure changes by +1.20 and −1.13 GPa, which is a bulk modulus of 117 GPa. Each 1% of volume changes a by 0.28%, b by 0.43% and c by 0.32%, and the angles too.", "The r²SCAN+U gap changes by −25 meV when squeezed and by +30 meV when stretched. Those make no single slope, as the bottom of the conduction bands moves to another k-point when stretched. The squeezed side alone gives a dE/d ln V of 2.54 eV and the stretched side 2.96, and neither counts as a result.", "The least direct gap changes by −43 meV when squeezed and by +43 meV when stretched, so its dE/d ln V is 4.33 eV and its dE/dP is −37.1 meV per GPa.", "The integral of the spin density's size, which is 0.33 μB per atom, changes by −0.17% when squeezed and by +0.14% when stretched, so d ln m/d ln V is 0.16. The net moment doesn't change.", "The remaining notes are on the crystal's structure and ground state.", "The crystal's relaxation began in space group Cmcm with 38 atoms in the primitive cell, and didn't keep that symmetry.", "The gap depends on the magnetic order: on the k-points of the final runs in r²SCAN+U, an order with opposed spins at +18.0 meV per magnetic atom has a gap about 0.5 eV wider than the given order's.", "A U works against bonds between atoms of Mo or W, and favours moments in their place. In this crystal, atoms of Mo or W have moments, and their polyhedra share edges or faces. Not all such neighbours really bond. But if these do, their moments, their couplings and the gap may be false, and a form with shorter bonds may be more stable. An oxide may also seem much more stable than it is: of 36 with such moments, the U lowered the energy above the hull in 28, and by over 100 meV per atom in 11."]}, "run_times": {"this_property": ["r²SCAN+U relaxation in a fixed cell, 7 runs (76 atoms, 48 k-points, spin-polarised): from 8.5 min (5 steps) to 21 min (9 steps) on 16 vCPUs, summing to 1.7 h.", "r²SCAN+U single point, 3 runs (38 atoms, spin-polarised): from 60 s (88 k-points) to 97 s (96 k-points) on 16 vCPUs (AMD EPYC), summing to 3.7 min.", "r²SCAN+U single point with band energies, 3 runs (38 atoms, spin-polarised): from 95 s (88 k-points, bands at 57 k-points) to 2.4 min (96 k-points, bands at 62 k-points) on 16 vCPUs (AMD EPYC), summing to 5.8 min.", "Together these used 29 vCPU-hours."]}}